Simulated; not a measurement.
{"formula": "TiNBr", "space_group": "Pmmn", "property": "band gap under pressure", "method": {"name": "r²SCAN+rVV10, from cells of slightly less and more volume with the shape and atoms relaxed, at 0 K", "program": "dft", "known_error": "In our tests of r²SCAN on nine mostly stiff crystals without moments, the gap's dE/d ln V was on average 1.0 eV from the measured one and its dE/dP 7 meV per GPa, though a soft crystal's error per GPa can be many times that."}, "notes": ["Its molecules, chains or layers are only weakly bound to one another, so the modulus, and any slope per GPa, is rough."], "caution": "Some of these results are doubtful; see the notes after them.", "structure": {"origin_choice": 2, "cell": {"a": 3.354, "b": 3.913, "c": 8.333}, "sites": [["Ti", "2a", 0.25, 0.25, 0.0903], ["N", "2b", 0.25, 0.75, 0.041], ["Br", "2b", 0.25, 0.75, 0.6718]], "relaxed_in": "r²SCAN+rVV10", "starting_structure": "a measured one from the Crystallography Open Database"}, "values": {"gap_slope_with_pressure_meV_per_GPa": -4.4, "gap_slope_with_log_volume_eV": 0.14, "least_direct_gap_slope_with_log_volume_eV": 0.14, "hydrostatic_bulk_modulus_GPa": 31.7}, "ground_state": {"method": "r²SCAN+rVV10", "program": "dft", "energy_above_hull_meV_per_atom": 0, "band_gap_eV": 0.89, "magnetic_order": "none"}, "notes_on_the_results": {"notes": ["With 2% less and more volume (steps of 0.02 in ln V), and the shape and atoms relaxed, the pressure changes by +0.73 and −0.54 GPa, which is a bulk modulus of 31.7 GPa. Each 1% of volume changes a by 0.09%, b by 0.06% and c by 0.85%.", "The r²SCAN+rVV10 gap changes by −4 meV when squeezed and by +2 meV when stretched, so dE/d ln V is 0.14 eV and dE/dP is −4.4 meV per GPa.", "The gap stays direct, so the least direct gap has nearly the same slope.", "A slope of under 1 eV in the volume is within the method's error, so even its sign is unsure.", "The remaining notes are on the crystal's structure and ground state.", "At its size, the gap in r²SCAN+rVV10 is typically 20 to 40% too narrow, by our tests, and can be under half the real one."]}, "run_times": {"this_property": ["r²SCAN+rVV10 relaxation in a fixed cell, 6 runs (6 atoms, 336 k-points): from 4 s (1 step) to 9 s (4 steps) on 16 vCPUs (AMD EPYC), summing to 44 s.", "r²SCAN+rVV10 single point with band energies, 3 runs (6 atoms, 210 k-points, bands at 70 k-points): 9 to 10 s each on 4 vCPUs (AMD EPYC), summing to 28 s.", "Together these used 14 vCPU-minutes."]}}